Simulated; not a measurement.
{"material": "amorphous Si₄₈C₂₄B₁₇N₁₁ at 2.307 g/cm³", "nominal_atomic_percent": {"B": 17.0, "C": 24.0, "N": 11.0, "Si": 48.0}, "how_its_cells_were_made": "Learned potentials (NEPs) cooled 6 melts of about 100 atoms (starting temperature 3200 to 3700 K) at 7 to 31 K/ps, at the stated density. Of several coolings of each, the amorphous one of lowest energy was annealed by the learned potential PET-MAD. The amorphous ones were 1 from NEP89 and 5 from the NEP fitted to PBEsol. VASP, in r²SCAN+rVV10 without spin, then relaxed each glass's atoms at 0 K. Springs hindered gas molecules from forming while it was hot. The density is an input. So fast a quench leaves far more dangling bonds than a real film has, and the composition may really crystallise or unmix.", "cell": "Number 2 of 6. One cell's values scatter about the glass's.", "atoms_in_the_cell": {"B": 17, "C": 24, "N": 11, "Si": 48}, "structure": {"method": "A learned potential's quench, last relaxed in r²SCAN+rVV10 by our DFT code.", "cubic_cell_side_angstrom": 11.243, "positions_angstrom": {"B": [[6.28, 7.67, 0.91], [10.85, 0.67, 3.02], [7.24, 11.09, 9.41], [2.22, 11.05, 2.88], [3.97, 0.52, 0.89], [1.53, 10.33, 5.23], [0.85, 1.9, 5.27], [9.06, 7.1, 8.33], [0.86, 3.63, 0.95], [3.42, 2.31, 10.46], [7.43, 2.51, 9.28], [5.82, 10.14, 11.23], [5.66, 1.31, 10.56], [5.5, 3.82, 10.48], [5.36, 6.37, 10.14], [1.02, 3.68, 10.14], [0.24, 10.9, 9.57]], "C": [[1.53, 4.78, 0.16], [3.74, 11.13, 2.33], [0.96, 10.78, 10.76], [0.35, 2.52, 11.12], [1.05, 0.83, 2.39], [6.72, 6.93, 10.82], [9.54, 9.28, 6.16], [1.47, 3.18, 4.48], [2.47, 6.24, 8.88], [0.2, 4.34, 8.8], [1.58, 0.62, 5.68], [10.1, 4.08, 6.09], [6.6, 10.12, 6.04], [11.01, 11.04, 8.17], [8.58, 5.57, 8.55], [2.52, 3.24, 9.56], [10.63, 7.53, 8.28], [1.32, 9.15, 6.29], [9.02, 0.99, 6.01], [1.43, 5.95, 6.35], [5.02, 7.49, 9.07], [9.09, 2.4, 8.81], [10.12, 2.13, 3.33], [7.08, 3.76, 10.43]], "N": [[5.68, 9.05, 1.0], [7.93, 8.11, 8.26], [8.15, 10.89, 8.31], [4.87, 2.54, 10.49], [1.98, 10.0, 3.89], [5.19, 0.2, 0.15], [3.0, 1.4, 0.27], [4.71, 5.09, 10.39], [10.31, 10.66, 3.53], [6.89, 1.19, 9.84], [6.64, 9.91, 10.06]], "Si": [[1.03, 7.49, 5.38], [10.32, 9.09, 2.7], [7.21, 5.28, 7.15], [8.23, 8.29, 3.27], [8.01, 9.51, 7.22], [0.79, 4.25, 5.9], [11.0, 9.24, 7.34], [3.57, 0.2, 8.15], [3.0, 9.34, 7.24], [1.48, 8.99, 10.76], [9.37, 5.18, 1.01], [0.23, 6.1, 0.42], [7.9, 5.47, 10.39], [4.07, 3.47, 6.67], [8.35, 2.64, 2.8], [1.46, 3.11, 8.0], [5.29, 6.88, 7.27], [1.31, 0.78, 7.57], [6.48, 6.75, 2.75], [0.65, 2.77, 2.81], [7.05, 0.99, 6.03], [7.08, 10.16, 4.17], [3.17, 5.74, 7.15], [8.19, 3.09, 0.54], [3.47, 0.96, 5.88], [10.74, 7.83, 10.25], [9.38, 0.78, 7.86], [4.37, 1.19, 3.63], [8.13, 5.03, 3.16], [3.36, 3.18, 4.45], [9.77, 7.69, 5.12], [6.36, 2.97, 7.38], [0.71, 6.1, 8.21], [0.94, 8.01, 1.63], [10.11, 2.32, 5.27], [5.07, 8.89, 6.07], [2.26, 8.25, 3.55], [8.89, 5.43, 5.4], [2.94, 4.94, 10.13], [9.89, 2.38, 10.53], [9.28, 10.7, 4.96], [3.17, 7.97, 9.15], [5.02, 9.68, 2.53], [6.69, 8.25, 9.51], [9.76, 4.07, 8.1], [6.7, 1.23, 3.73], [1.3, 1.03, 0.5], [4.64, 7.9, 3.95]]}}, "density": {"method": "It's an input.", "g_per_cm3": 2.31}, "pressure": {"method": "The static pressure at that density, in r²SCAN+rVV10 by our DFT code.", "known_error": "It was within 1.5 GPa of VASP's in 19 films. It depends on the quench, and isn't a prediction of a deposited film's stress.", "gpa": -5.3}, "thermal_conductivity": {"method": "Calculated by the harmonic theory of Allen and Feldman, in r²SCAN+rVV10 without spin, by our plane-wave PAW DFT code. That relaxed the cell's atoms again at its volume, to 0.003 eV/Å, and found its force constants by perturbation theory, at 500 eV and the k-point (¼, ¼, ¼). They were interpolated to 4×4×4 wavevectors, with the long-ranged forces of the Born charges. A mode's diffusivity sums its couplings to the others by the heat flux, and we gave that sum's delta function a Gaussian's standard deviation of 1.5 meV, which is four spacings of the lower half of the modes. The modes have Bose–Einstein statistics, and the structure is frozen at every temperature. Anharmonicity, the long free paths of sound waves, any electrons' heat and a film's interfaces are left out.", "known_error": "It failed its check, and can read far too low. For 17 films of silicon nitride, silicon and carbon at room temperature, it gave a median 0.7 of the measured value, and 0.4 to 1.0 for eight in ten. It told them apart no better than one constant does. Hydrogenated silicon came out at a third of the measured value, and a bulk diamond-like carbon at under a tenth. Three carbon films read 0.8 to 1.5 at room temperature, and 0.4 to 0.9 at 100 K.", "cautions": ["Some of these results are doubtful; see the notes after them."], "at_300_k_w_per_m_k": 0.877, "along_x_y_and_z_at_300_k_w_per_m_k": [0.903, 0.987, 0.74], "by_temperature_w_per_m_k": {"100 K": 0.396, "150 K": 0.59, "200 K": 0.723, "250 K": 0.813, "300 K": 0.877, "400 K": 0.955, "500 K": 0.999, "600 K": 1.03}, "notes_on_the_results": {"cautions": ["In this cell, halving or doubling the Gaussian changes the value at 100 K by 18%."]}}, "dielectric_response": {"method": "Perturbation theory in r²SCAN+rVV10 by our DFT code, on a shifted 2×2×2 mesh, with the ions' part from the harmonic modes at Γ. One soft mode can dominate that part in a cell.", "known_error": "These weren't checked against measurements, and defect levels in a quenched cell's gap can inflate them. In 16 cells the electronic constant was a median 7% above that of a method in VASP, and the static one 11%.", "electronic_dielectric_constant": 11.4, "static_dielectric_constant": 14.8, "mean_born_charges_e": {"B": 1.91, "C": -2.75, "N": -2.88, "Si": 1.35}}, "run_times": ["r²SCAN+rVV10 relaxation, perturbation theory with a field and Allen–Feldman sums in our DFT code (100 atoms): 635 s on 16 vCPUs (AMD EPYC)."]}